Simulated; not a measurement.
{"formula": "KSrScBr6", "space_group": "P-31c", "property": "Bader charges", "method": {"name": "r²SCAN+rVV10, with Bader's analysis of the density", "program": "our DFT code", "known_error": "In our tests on over 100 crystals, our DFT code's and VASP's mean charges of an element differed by 0.01 e in the median, and by about 0.3 e at most, in perchlorates, where our DFT code's match a calculation with all the electrons."}, "notes": ["A Bader charge is not an oxidation state: in a salt it's usually smaller, and in an alloy it also counts how the atoms share the space.", "Our own script averages the atoms' charges, and gives any maximum of the density on a bond between two like atoms of a non-metal or metalloid to those atoms.", "The remaining notes are on the crystal's structure and ground state.", "The gap of a halide in r²SCAN+rVV10 is typically 25 to 35% too narrow, by our tests."], "structure": {"cell": {"a": 7.444, "c": 13.162}, "sites": [["K", "2b", 0, 0, 0], ["Sr", "2c", "1/3", "2/3", 0.25], ["Sc", "2d", "2/3", "1/3", 0.25], ["Br", "12i", 0.0381, 0.3839, 0.6315]], "relaxed_in": "r²SCAN+rVV10", "starting_structure": "a calculated one from the Alexandria database"}, "values": {"mean_charges_e": {"K": 0.86, "Sr": 1.59, "Sc": 1.94, "Br": -0.73}, "mean_basin_volumes_Å3": {"K": 22.1, "Sr": 19.7, "Sc": 10.4, "Br": 42.8}}, "ground_state": {"method": "r²SCAN+rVV10", "program": "our DFT code", "energy_above_hull_meV_per_atom": 36, "magnetic_order": "none"}, "notes_on_the_results": {"notes": ["The basins leave out 2% of the cell, where the density is under 0.001 electrons per bohr³."]}, "run_times": {"this_property": ["Our DFT code, r²SCAN+rVV10 single point with Bader charges (18 atoms, 75 k-points): 10 s on 16 vCPUs (Intel Xeon)."]}}